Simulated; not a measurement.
{"film": "NbSi2", "face": "NbSi₂(10-12)", "precursor": "NbCp(CO)4", "co_reactants": ["Si2Cl6", "H2"], "abbreviations": {"CpH": "cyclopentadiene, C5H6", "Cp": "cyclopentadienyl, C5H5"}, "about": "A calculated cycle of thermal atomic layer deposition (ALD), in growth on one face of the film itself, so it says nothing of nucleation on another material. Its values are calculated, and use a measurement only where they say so. The precursor and the process may never have been tried, and volatility wasn't calculated. * marks an adsorbed species, (g) a gas and (s) a solid. Formulas show which atoms are joined, and no multiple bonds.", "caveat": "In rev-vdW-DF2's tests of this slab with Cl, CO and an adatom, a finer k-mesh than the energies' moved an energy of adsorption by up to 0.006 eV (0.5%), a wider cell (where the site was the same) by 0.01 eV (1.0%), and more held layers by 0.03 eV (2.5%), where the percentages are of those energies' mean size.", "series": ["Thermal ALD on NbSi₂(10-12) with Si2Cl6 and then H2, in which the metal's precursor changes", "Thermal ALD on NbSi₂(10-12) from NbCp(CO)4, in which the co-reactant changes", "Thermal ALD from NbCp(CO)4 and Si2Cl6 and then H2, in which the film or its face changes"], "conditions": "NbCp(CO)4 at 10 Pa for 2 s, then Si2Cl6 at 100 Pa for 10 s, then H2 at 100 Pa for 10 s, each followed by 5 s in vacuum.", "method": {"slab": "The slab was cut from the crystal at rev-vdW-DF2's lattice (a = 4.810, c = 6.607 Å), and is 7.6 Å thick, with its lowest 52% of atoms held and Si outermost. In rev-vdW-DF2 it had the lowest surface energy, by only 1 to 3%, of 24 endings of 6 low-index faces that aren't polar, each in its smallest cell, at chemical potentials midway between those of the film's equilibria with its two neighbouring solids.", "dft": "Plane-wave PAW DFT in our DFT code. Each adsorbed fragment and each step was calculated alone on a slab about 11 to 14 Å wide. Learned potentials proposed poses and paths, and rev-vdW-DF2 gave the structures and the adsorbates' harmonic vibrations. r²SCAN+rVV10, optB88-vdW and RPBE are single points on those. optB88-vdW is close kin to rev-vdW-DF2, so their agreement shows little. RPBE has no dispersion, and can leave a molecule unbound on those structures, which acts as a false barrier to its landing, so its kinetics means little for bulky precursors.", "network": "The steps were listed by rule: the loss of each ligand, the scissions of small fragments, chosen transfers of H and of ligands, and the ways to volatile products. A step outside that list may be faster. A metal complex or silane that any of our cycles doses is taken only in the pose in which it lands, even where a step makes it on the face. Some have a form that is lower by 0.2 to about 2 eV, so such a step can be far too slow. A larger ligand breaks down only by the one or two routes that a rough search with the learned potential PET-MAD found easiest, and takes H in one order. That choice matters: for one Ru precursor, adding other cycles' carbon fragments cut the growth 7 to 600 times, and the precursor's own deposition thousands of times.", "rates": "Harmonic transition-state theory, on the adsorbates' own modes less a saddle's lowest, with those under 50 cm⁻¹ raised to that, and ideal gases with their full entropy. There's no tunnelling, and equivalent paths count once. Diffusion and a molecule's landing in its adsorbed state are assumed to have no barrier. An atom joins or leaves a solid, with no barrier, as a bare adatom. On a flat face a lone one usually lies well above the solid, so the last ligand may leave more easily at a real step or island. A metal atom can also do so with one of the face's O, as at a kink, and in a further run with one halogen. Either can give etching, which may or may not be real. Where DFT's layers of a compound film's own elements, or of Al or Zn, gather into islands, atoms also pass straight between those and the solids, which can speed etching as well as growth, though a step's values are a lone adatom's. Other atoms first have to leave theirs.", "simulation": "Our own mean-field rate equations, with 15 sites a nm² and nothing fitted to measurements, ran from the clean face for up to 100 cycles. Residues can go on building up for thousands, so even a growth that isn't marked as still changing may later fall, or stop. By-products never return, one with a metal, Si or B but no C or H leaves no faster than its vapour pressure in that functional allows (where it isn't also a reactant, and the calculated solids and 100 Pa of O2 can make it up; RPBE's is often many powers of ten above the others', and can give false etching), and the face keeps its structure. In a cycle, residues stay on top and block the face, and a solid that their chemical potentials favour is only noted. The precursor was also run by itself, on the steps that all its cycles on this face share, and once more with its metal's carbides, nitrides, oxides and phosphides free to grow and one atomic layer of the film within reach. Any carbon of its own can also become graphite, with no barrier, in a third such run, and in no other. In those three its own O, and its N except on a nitride, are crowded as its other fragments are. No other solid has a surface of its own, so the model can miss the growth of an oxide that ends a real window. The cycles ended sooner only where they repeated exactly, or were very slow to integrate. Any others are marked as still changing if their deposit varied by over 5% plus 0.005 atoms a nm² in the last 30, unless they swing. A swing's mean can depend on the time steps. The metal and each calculated compound of the film's two elements can grow, with no barrier to nucleation or to mixing, though a bare metal atom reaches a compound only through its pure solid, and one atomic layer of the earlier film can react in each cycle, or in the whole of a reactant's run by itself. Many windows rest on that depth. Si or B that nothing takes up stays adsorbed, so its dose limits itself by assumption. Bare foreign adatoms that are under 1e-20 a site name no solid, unless the face also holds islands of them, or bare carbon chains.", "crowding": "A fragment's binding weakens as in DFT's layers of it, or of one with the same two or more atoms other than H, and steeply beyond the densest, which a small cell can make too sharp for a large ligand. Any other, and NH3, is raised by the layer's spreading pressure times its van der Waals footprint, and if it's volatile by at most its binding. Any attraction in DFT's layers is left out, unless single atoms gather into islands. A gas with a calculated vapour pressure counts as volatile above 1e-4 Pa, a sharp switch that can itself start or stop the growth. Only this cycle's own layers lend their curves, so another cycle on this face may crowd the same fragment differently. A molecule that may lie on top of the layer takes almost no room, so one that evaporates slowly can pile up past a layer. A metal complex's saddle is raised as its reactants are, and any other by the mean of its two sides. There are no hydrogen bonds between unlike species, so NH3 and H2O are hindered too much. In 5678 of our rev-vdW-DF2 calculations of a fragment or a saddle in a layer of another, made after this rule was chosen, the mean rise was 0.52 eV, and 0.80 eV by this rule, whose mean error was 0.50 eV (77% of the rises' mean size). 40% of those layers were of O, CO, Cl or F, and 75% on pure metals. A full layer can jam, since a step's products need their whole size in it, which can give a false lack of growth. Growth can be very sensitive to those sizes: making one residue 7% smaller cut one cycle's a hundredfold, and giving fragments that differ only in H their own sizes, in place of one, moved some onsets by over 200 K, in several functionals alike. The model also assumes that H crowds only H, that bare metal atoms crowd only each other, that a co-reactant's own O, N, halogen, Si, B, Al or Zn species crowd only each other (but for O beside a halide or oxide precursor), and that all the rest crowd each other. In DFT's layers those groups do crowd each other. The assumption stands in for a real layer's defects and for reactions on top of it, so the groups' amounts can add up to more than a real face holds. One further run has a single group. Where a layer was calculated in two cells, and its lone fragment binds more strongly in the wider one than in the narrower, that gain is left out, as is any smaller repulsion."}, "checks_against_measurements": ["This model missed our pass mark against published processes (70% of each outcome right, and temperatures within 50 K, better than guessing their median and 75% in order). So did an earlier version, whose cases guided its changes. It ran at its own doses, on flat faces, and is fitted to no case, but wasn't built blind to any. Growth counted, self-limited or not, at any temperature that the paper tried, unless one foreign solid stayed favoured. The figures are rev-vdW-DF2's. Its new cases are too few for a pass. Of 6 processes that grew the metal, it grew it in 3, but all of those are just old cases with one more dose. In 6 that grew an oxide or a nitride, it grew no metal, but nothing else either. For 7 precursors, its temperatures of decomposition were a mean 219 K from the published ones (42% of the absolute temperature; +162 K with its sign), or 120 K (23%; +40 K) if their carbon can become graphite, against 85 K for guessing their median. Many of the published ones are only upper bounds, and one is disputed. On the old cases, which are no test of the changes, it grew the metal in 19 of the 24 that did (RPBE in 4, and rev-vdW-DF2 in 2 if every adsorbate crowds every other), and wrongly in 3 of the 11 that didn't. It was off by 78 K (16%; +58 K) in 18 lowest reported temperatures of growth, against 47 K for guessing, and by 267 K (50%; +255 K) in 8 of decomposition, or 126 K (24%; +37 K) with graphite, against 86 K. Temperatures outside 50 to 650 °C count as those ends, and without graphite 9 of the 15 precursors didn't decompose below 650 °C. Most of the processes that grew the metal burn the ligands of Ru, Rh or Ir, and none confirms the model's growth from a chloride, or of a silicide or an aluminide.", "Against the tabulated enthalpies of 26 whole reactions of 12 precursors (halides, carbonyls and RuO₄), for each molecule of precursor, the mean absolute error was 1.57 eV (47% of the mean size) in rev-vdW-DF2, 1.59 (47%) in r²SCAN+rVV10, 1.94 (57%) in optB88-vdW and 1.76 (52%) in RPBE. Every one was too far uphill in every method, so the methods' spread doesn't show this error. VASP repeated three of them in all but RPBE, and was a further 0.05 to 0.36 eV uphill (2% to 13% of the error). In rev-vdW-DF2, 93 differences between them of over 0.3 eV (5.1 on average) were 15% off, and 95% had the right sign. So rev-vdW-DF2 missed our pass mark (0.5 eV and 15%). For 3 that burn two precursors' ligands, the mean absolute error was 5.53 eV (8.9% of the mean size) in rev-vdW-DF2, 4.46 (7.1%) in r²SCAN+rVV10, 5.67 (9.1%) in optB88-vdW and 4.88 (7.8%) in RPBE. So rev-vdW-DF2 missed our pass mark (the same).", "Against 15 barriers of small molecules on Ru, Rh, Ir and NiAl, derived from measurements (three are those of functionals that match molecular beams, one of them RPBE), the mean absolute error was 0.41 eV (46% of the mean size) in rev-vdW-DF2, 0.50 (55%) in r²SCAN+rVV10, 0.35 (39%) in optB88-vdW and 0.16 (18%) in RPBE. On average rev-vdW-DF2 put the 7 from the gas 0.56 eV (77%) too low, the 5 splittings on the surface 0.29 eV (31%) too low and the 3 recombinations 0.28 eV (22%) too high. In rev-vdW-DF2, 29 differences between them of over 0.2 eV (0.87 on average) were 58% off, and 86% had the right sign. So rev-vdW-DF2 missed our pass mark (0.2 eV and 25%, with differences under 50% off and 85% right in sign). RPBE met it. Trends between faces are barely tested. No measured case had a halogen, a precursor or a large ligand, or was on Mo or a silicide.", "Against 9 binding energies of H, O and small molecules on Ru, Rh and Ir, derived from measurements, the mean absolute error was 0.33 eV (29% of the mean size) in rev-vdW-DF2, 0.49 (43%) in r²SCAN+rVV10, 0.33 (29%) in optB88-vdW and 0.29 (25%) in RPBE. In rev-vdW-DF2, all of them were too strong. RPBE's error is mostly that of NH₃ and two alkanes, which it binds too weakly or not at all. In rev-vdW-DF2, 7 differences between them of over 0.2 eV (0.61 on average) were 25% off, and 100% had the right sign. So rev-vdW-DF2 missed our pass mark (0.2 eV and 25%, with differences under 50% off and 85% right in sign). Trends between faces are barely tested. No measured case had a halogen, a precursor or a large ligand, or was on Mo or a compound."], "this_network": {"fragments": 106, "steps": {"with a saddle": 143, "with no saddle on their lowest proposed path": 2, "with an estimated top": 4, "dropped, since a fragment of theirs falls apart by itself": 1}, "layers": 18}, "how_steps_are_given": "Each functional's list is the reaction energy and the barrier (electronic, in eV), and log10 of the rate constant per second at 200, 300 and 400 °C. All are for the bare face, and count from reactants that lie apart, so crowding changes them. A rate is the constant times each reactant's coverage, and a landing's is for one site at its dose's pressure. The bonds and the prefactor are rev-vdW-DF2's, and the prefactor goes with the electronic barrier at 300 °C. The lists of fastest steps rank only scissions, chosen transfers and desorption, and not additions or most other reverse steps, which may be faster.", "cycle": {"simulation": "rev-vdW-DF2's at 400 °C", "outcome": "no growth of NbSi2, with solid SiC favoured", "route": "A closed route for one unit of film, which doesn't run at any useful rate. It's pieced together from the commonest steps in any of that simulation's cycles, with a preference for taking up a co-reactant and for ordinary by-products.", "net": {"reaction": "NbCp(CO)4(g) + Si2Cl6(g) + 23/6 H2(g) → NbSi2(s) + 5/3 CH3CCH(g) + 4 CO(g) + 6 HCl(g)", "electronic energy, and free energy at 200, 300 and 400 °C with each gas at 1 bar, in eV": {"rev-vdW-DF2": [8.85, 4.26, 3.34, 2.44], "r²SCAN+rVV10": [9.26, 4.66, 3.75, 2.85], "optB88-vdW": [9.31, 4.71, 3.8, 2.9], "RPBE": [7.65, 3.05, 2.14, 1.24]}, "agreement": "The functionals agree on the sign at 300 °C, where they differ by up to 1.66 eV, or 51% of its mean size.", "by_other_methods": {"about": "Enthalpy at 298 K, partly from measurement. The gases and the solid's free atoms are in each method, in Gaussians, with rev-vdW-DF2's vibrations. The atoms condense by their elements' measured enthalpies of sublimation (CRC Handbook, 2000), and a compound forms from its elements in rev-vdW-DF2. It has no spin–orbit coupling, whose lowering of a heavy atom would put deposition further downhill. No rate or simulation uses it. Against the tabulated enthalpies of 12 reductions of gaseous halides and oxides by H₂, the mean absolute error was 0.46 eV (20% of the mean size) in ωB97M-V, 0.55 (23%) in ωB97M(2) and 0.35 (15%) in CCSD(T). So ωB97M-V missed our pass mark (0.5 eV and 15%). On the 26 reactions by which the slabs' methods were checked, the mean absolute error was 0.72 eV (21% of the mean size) in ωB97M-V, 0.85 (25%) in ωB97M(2) and 0.32 (9.4%) in CCSD(T). On the 3 that burn ligands, the mean absolute error was 1.68 eV (2.7% of the mean size) in ωB97M-V, 1.68 (2.7%) in ωB97M(2) and 0.32 (2.1%) in CCSD(T) (on the 1 that gave a value). No scored case had Rh or Ir.", "enthalpy_at_25_°C_eV": {"CCSD(T)": 6.61, "ωB97M-V": 6.48, "ωB97M(2)": 6.97}}}, "doses": [{"dose": "NbCp(CO)4", "sum": "NbCp(CO)4(g) → Nb(cyclo[CCHCHCHCH])* + 4 CO(g) + 1/2 H2(g)", "steps": [{"step": "NbCp(CO)4(g) → NbCp(CO)4*", "rev-vdW-DF2": [-1.59, 0.0, 3.7, 3.6, 3.6], "r²SCAN+rVV10": [-1.74, 0.0, 3.7, 3.6, 3.6], "optB88-vdW": [-1.5, 0.0, 3.7, 3.6, 3.6], "RPBE": [0.58, 0.58, -9.5, -8.3, -7.4]}, {"step": "NbCp(CO)4* → NbCp(CO)3* + CO*", "rev-vdW-DF2": [-1.4, 0.34, 9.6, 10.2, 10.7], "r²SCAN+rVV10": [-1.46, 0.41, 8.8, 9.6, 10.1], "optB88-vdW": [-1.44, 0.34, 9.7, 10.3, 10.7], "RPBE": [-1.5, 0.34, 9.6, 10.2, 10.7], "bonds_at_the_saddle": "Nb–C 2.87 Å", "log10_prefactor": 13.2}, {"step": "NbCp(CO)3* → NbCp(CO)2* + CO*", "rev-vdW-DF2": [-0.62, 0.45, 8.9, 9.7, 10.2], "r²SCAN+rVV10": [-0.75, 0.46, 8.8, 9.6, 10.2], "optB88-vdW": [-0.55, 0.5, 8.3, 9.2, 9.8], "RPBE": [-0.55, 0.32, 10.3, 10.8, 11.2], "bonds_at_the_saddle": "Nb–O 3.18 Å", "log10_prefactor": 13.6}, {"step": "NbCp(CO)2* → NbCp(CO)* + CO*", "rev-vdW-DF2": [-0.51, 0.34, 9.1, 9.8, 10.2], "r²SCAN+rVV10": [-0.44, 0.44, 8.1, 8.9, 9.5], "optB88-vdW": [-0.52, 0.43, 8.1, 9.0, 9.5], "RPBE": [-0.46, 0.51, 7.4, 8.3, 9.0], "bonds_at_the_saddle": "Nb–C 2.37 Å", "log10_prefactor": 12.8}, {"step": "NbCp(CO)* → Nb(Cp)* + CO*", "note": "Its lowest proposed path had no saddle. Any further barrier is the height of a pose on that path over the lowest one.", "rev-vdW-DF2": [-0.18, 0.31, 10.2, 10.8, 11.3], "r²SCAN+rVV10": [-0.2, 0.31, 10.3, 10.9, 11.3], "optB88-vdW": [-0.08, 0.36, 9.7, 10.4, 10.9], "RPBE": [-0.82, 0.0, 13.0, 13.1, 13.1], "log10_prefactor": 13.6}, {"step": "Nb(Cp)* → Nb(cyclo[CCHCHCHCH])* + H*", "rev-vdW-DF2": [0.16, 1.55, -2.4, 0.1, 2.0], "r²SCAN+rVV10": [0.12, 1.67, -3.8, -1.0, 1.0], "optB88-vdW": [0.2, 1.66, -3.7, -0.9, 1.1], "RPBE": [0.36, 1.77, -4.8, -1.8, 0.3], "bonds_at_the_saddle": "C–H 1.71 Å", "log10_prefactor": 13.8}, {"step": "CO* → CO(g)", "times": "4", "rev-vdW-DF2": [1.41, 1.41, 1.3, 3.7, 5.4], "r²SCAN+rVV10": [1.46, 1.46, 0.8, 3.3, 5.1], "optB88-vdW": [1.37, 1.37, 1.7, 4.1, 5.8], "RPBE": [1.02, 1.02, 5.4, 7.2, 8.4], "log10_prefactor": 16.2}, {"step": "2 H* → H2*", "times": "1/2", "note": "Its top is the highest of several saddles.", "rev-vdW-DF2": [0.68, 1.35, -0.7, 1.9, 3.7], "r²SCAN+rVV10": [0.78, 1.51, -2.5, 0.4, 2.5], "optB88-vdW": [0.68, 1.31, -0.3, 2.2, 4.0], "RPBE": [0.61, 0.1, 2.6, 4.3], "bonds_at_the_saddle": "H–H 0.77 Å", "log10_prefactor": 13.7}, {"step": "H2* → H2(g)", "times": "1/2", "rev-vdW-DF2": [0.23, 0.23, 13.0, 13.1, 13.1], "r²SCAN+rVV10": [0.3, 0.3, 12.4, 12.8, 13.1], "optB88-vdW": [0.16, 0.16, 13.0, 13.1, 13.1], "RPBE": [0.02, 0.02, 13.0, 13.1, 13.1], "log10_prefactor": 15.1}]}, {"dose": "Si2Cl6", "sum": "Si2Cl6(g) → 6 Cl* + 2 Si*", "steps": [{"step": "Si2Cl6(g) → Si2Cl6*", "rev-vdW-DF2": [-0.52, 0.0, 4.7, 4.7, 4.4], "r²SCAN+rVV10": [-0.54, 0.0, 4.7, 4.7, 4.5], "optB88-vdW": [-0.67, 0.0, 4.7, 4.7, 4.6], "RPBE": [0.43, 0.43, -4.6, -3.6, -2.8]}, {"step": "Si2Cl6* → 2 SiCl3*", "note": "Its top isn't a converged saddle, but is held where a learned potential's was.", "rev-vdW-DF2": [-1.34, 0.3, 8.9, 9.5, 9.8], "r²SCAN+rVV10": [-1.13, 0.32, 8.7, 9.3, 9.7], "optB88-vdW": [-1.14, 0.35, 8.4, 9.0, 9.5], "RPBE": [-0.58, 0.64, 5.3, 6.5, 7.3], "log10_prefactor": 12.1}, {"step": "SiCl3* → SiCl2* + Cl*", "times": "2", "rev-vdW-DF2": [-0.39, 0.12, 11.2, 11.4, 11.6], "r²SCAN+rVV10": [-0.5, 0.15, 10.9, 11.1, 11.3], "optB88-vdW": [-0.38, 0.15, 10.9, 11.1, 11.3], "RPBE": [-0.44, 0.2, 10.4, 10.8, 11.0], "bonds_at_the_saddle": "Cl–Si 2.42 Å", "log10_prefactor": 12.5}, {"step": "SiCl2* → SiCl* + Cl*", "times": "2", "rev-vdW-DF2": [-0.88, 0.21, 10.2, 10.6, 10.9], "r²SCAN+rVV10": [-0.96, 0.3, 9.2, 9.8, 10.2], "optB88-vdW": [-0.76, 0.31, 9.1, 9.7, 10.1], "RPBE": [-0.69, 0.27, 9.6, 10.1, 10.4], "bonds_at_the_saddle": "Si–Cl 2.34 Å", "log10_prefactor": 12.4}, {"step": "SiCl* → Cl* + Si*", "times": "2", "rev-vdW-DF2": [-0.1, 0.69, 5.3, 6.6, 7.5], "r²SCAN+rVV10": [-0.1, 0.89, 3.1, 4.8, 5.9], "optB88-vdW": [-0.16, 0.71, 5.1, 6.4, 7.3], "RPBE": [0.0, 0.83, 3.8, 5.3, 6.4], "bonds_at_the_saddle": "Si–Cl 2.62 Å", "log10_prefactor": 12.6}]}, {"dose": "H2", "sum": "Nb(cyclo[CCHCHCHCH])* + 13/3 H2(g) + 6 Cl* + 2 Si* → NbSi2(s) + 5/3 CH3CCH(g) + 6 HCl(g)", "steps": [{"step": "Nb(cyclo[CCHCHCHCH])* → Nb* + cyclo[CCHCHCHCH]*", "note": "Its top is the highest of several saddles.", "rev-vdW-DF2": [1.46, 2.76, -15.9, -10.8, -7.2], "r²SCAN+rVV10": [1.2, 2.89, -17.2, -11.9, -8.2], "optB88-vdW": [1.45, 2.73, -15.5, -10.5, -7.0], "RPBE": [1.72, 2.91, -17.4, -12.1, -8.3], "bonds_at_the_saddle": "Nb–C 3.70 Å", "log10_prefactor": 13.5}, {"step": "cyclo[CCHCHCHCH]* → cyclo[CCCHCHCH]* + H*", "rev-vdW-DF2": [-0.41, 1.01, 4.5, 6.0, 7.1], "r²SCAN+rVV10": [-0.51, 1.19, 2.6, 4.5, 5.8], "optB88-vdW": [-0.38, 1.08, 3.8, 5.5, 6.6], "RPBE": [-0.28, 1.09, 3.7, 5.3, 6.6], "bonds_at_the_saddle": "C–H 1.56 Å", "log10_prefactor": 15.0}, {"step": "cyclo[CCCHCHCH]* → CHCHCHCC*", "rev-vdW-DF2": [-0.07, 1.82, -4.8, -1.5, 0.8], "r²SCAN+rVV10": [0.08, 2.07, -7.4, -3.7, -1.0], "optB88-vdW": [-0.06, 1.74, -3.9, -0.8, 1.4], "RPBE": [0.18, 1.68, -3.2, -0.2, 1.9], "bonds_at_the_saddle": "C–C 2.32 Å", "log10_prefactor": 14.5}, {"step": "CHCHCHCC* → CHCC* + C2H2*", "rev-vdW-DF2": [0.37, 1.68, -3.7, -0.7, 1.5], "r²SCAN+rVV10": [0.25, 1.77, -4.7, -1.5, 0.8], "optB88-vdW": [0.29, 1.68, -3.8, -0.7, 1.4], "RPBE": [0.23, 1.63, -3.1, -0.2, 1.9], "bonds_at_the_saddle": "C–C 2.24 Å", "log10_prefactor": 14.1}, {"step": "H2(g) → H2*", "times": "13/3", "rev-vdW-DF2": [-0.23, 0.0, 5.5, 5.3, 5.2], "r²SCAN+rVV10": [-0.3, 0.0, 5.8, 5.7, 5.7], "optB88-vdW": [-0.16, 0.0, 4.9, 4.8, 4.7], "RPBE": [-0.02, 0.0, 3.3, 3.5, 3.6]}, {"step": "C2H2* → 2 CH*", "times": "1/3", "rev-vdW-DF2": [-0.37, 0.76, 5.8, 7.1, 8.1], "r²SCAN+rVV10": [-0.37, 0.94, 3.9, 5.5, 6.7], "optB88-vdW": [-0.4, 0.82, 5.2, 6.7, 7.7], "RPBE": [-0.22, 0.94, 4.0, 5.6, 6.8], "bonds_at_the_saddle": "C–C 1.82 Å", "log10_prefactor": 13.9}, {"step": "C2H2* → CHC* + H*", "times": "2/3", "rev-vdW-DF2": [-0.17, 0.88, 5.1, 6.5, 7.5], "r²SCAN+rVV10": [-0.12, 1.09, 2.9, 4.7, 5.9], "optB88-vdW": [-0.15, 0.97, 4.1, 5.7, 6.8], "RPBE": [0.01, 1.08, 3.0, 4.8, 6.0], "bonds_at_the_saddle": "C–H 1.50 Å", "log10_prefactor": 14.2}, {"step": "CHC* → C2* + H*", "times": "2/3", "rev-vdW-DF2": [0.69, 1.63, -2.4, 0.4, 2.3], "r²SCAN+rVV10": [0.72, 1.78, -3.9, -0.9, 1.2], "optB88-vdW": [0.74, 1.67, -2.8, 0.0, 2.0], "RPBE": [0.78, 1.72, -3.3, -0.4, 1.7], "bonds_at_the_saddle": "C–H 1.58 Å", "log10_prefactor": 14.7}, {"step": "C2* + CH* → CHCC*", "times": "2/3", "rev-vdW-DF2": [-0.43, 0.94, 2.9, 4.6, 5.8], "r²SCAN+rVV10": [-0.39, 1.03, 1.9, 3.8, 5.2], "optB88-vdW": [-0.46, 0.93, 3.0, 4.7, 5.9], "RPBE": [-0.4, 0.99, 2.3, 4.2, 5.5], "bonds_at_the_saddle": "C–C 2.00 Å", "log10_prefactor": 12.9}, {"step": "H2* → 2 H*", "times": "13/3", "note": "Its top is the highest of several saddles.", "rev-vdW-DF2": [-0.68, 0.67, 6.6, 7.8, 8.7], "r²SCAN+rVV10": [-0.78, 0.73, 6.0, 7.3, 8.3], "optB88-vdW": [-0.68, 0.63, 7.0, 8.2, 9.1], "RPBE": [-0.61, 0.65, 6.8, 8.0, 8.9], "bonds_at_the_saddle": "H–H 0.77 Å", "log10_prefactor": 13.7}, {"step": "CHCC* + H* → CH2CC*", "times": "5/3", "rev-vdW-DF2": [0.15, 0.98, 2.0, 3.8, 5.1], "r²SCAN+rVV10": [0.19, 1.12, 0.5, 2.5, 4.0], "optB88-vdW": [0.2, 1.08, 1.0, 3.0, 4.3], "RPBE": [0.13, 0.99, 1.9, 3.7, 5.0], "bonds_at_the_saddle": "C–H 1.66 Å", "log10_prefactor": 12.4}, {"step": "CH2CC* + H* → CH3CC*", "times": "5/3", "rev-vdW-DF2": [-0.23, 0.95, 3.5, 5.3, 6.5], "r²SCAN+rVV10": [-0.21, 1.01, 2.8, 4.7, 6.0], "optB88-vdW": [-0.32, 0.93, 3.7, 5.4, 6.6], "RPBE": [-0.52, 0.84, 4.7, 6.2, 7.3], "bonds_at_the_saddle": "C–H 1.68 Å", "log10_prefactor": 13.6}, {"step": "CH3CC* + H* → CH3CCH*", "times": "5/3", "rev-vdW-DF2": [0.16, 0.0, 2.3, 3.9], "r²SCAN+rVV10": [0.11, 1.43, -1.6, 1.0, 2.8], "optB88-vdW": [0.14, 1.37, -1.0, 1.5, 3.2], "RPBE": [-0.04, 1.33, -0.6, 1.8, 3.5], "bonds_at_the_saddle": "C–H 1.48 Å", "log10_prefactor": 13.5}, {"step": "CH3CCH* → CH3CCH(g)", "times": "5/3", "rev-vdW-DF2": [2.55, 2.55, -8.7, -4.1, -0.9], "r²SCAN+rVV10": [2.81, 2.81, -11.5, -6.5, -2.9], "optB88-vdW": [2.5, 2.5, -8.2, -3.7, -0.6], "RPBE": [1.76, 1.76, -0.3, 2.8, 5.0], "log10_prefactor": 18.3}, {"step": "Cl* + H* → HCl*", "times": "6", "rev-vdW-DF2": [1.67, 1.72, -4.6, -1.4, 0.9], "r²SCAN+rVV10": [1.86, 1.88, -6.3, -2.8, -0.3], "optB88-vdW": [1.62, 1.7, -4.4, -1.2, 1.0], "RPBE": [1.36, 1.48, -2.0, 0.8, 2.7], "bonds_at_the_saddle": "Cl–H 1.36 Å", "log10_prefactor": 13.7}, {"step": "HCl* → HCl(g)", "times": "6", "rev-vdW-DF2": [0.23, 0.23, 11.8, 12.1, 12.3], "r²SCAN+rVV10": [0.23, 0.23, 11.9, 12.1, 12.3], "optB88-vdW": [0.27, 0.27, 11.4, 11.8, 12.0], "RPBE": [-0.02, 0.0, 13.0, 13.1, 13.1], "log10_prefactor": 14.1}, {"step": "Nb* → Nb(s)", "reaction_energy_eV": {"rev-vdW-DF2": -0.3, "r²SCAN+rVV10": 0.05, "optB88-vdW": -0.34, "RPBE": -0.16}}, {"step": "1/2 Nb(s) + Si* → 1/2 NbSi2(s)", "times": "2", "reaction_energy_eV": {"rev-vdW-DF2": -0.68, "r²SCAN+rVV10": -0.78, "optB88-vdW": -0.56, "RPBE": -0.66}}]}]}, "competing_reactions": {"fastest_steps_of_each_reactant_and_ligand": {"NbCp(CO)4*": [{"step": "NbCp(CO)4* → NbCp(CO)3* + CO*", "values": "as above"}, {"step": "NbCp(CO)4* → NbCp(CO)4(g)", "rev-vdW-DF2": [1.59, 1.59, 3.0, 5.9, 7.9], "r²SCAN+rVV10": [1.74, 1.74, 1.4, 4.6, 6.8], "optB88-vdW": [1.5, 1.5, 4.0, 6.7, 8.6], "RPBE": [-0.58, 0.0, 13.0, 13.1, 13.1], "log10_prefactor": 19.9}, {"step": "NbCp(CO)4* → Nb(cyclo[CCHCHCHCH])(CO)4* + H*", "note": "Its top isn't a converged saddle, but is held where a learned potential's was.", "rev-vdW-DF2": [-0.29, 0.8, 4.7, 5.9, 6.7], "r²SCAN+rVV10": [-0.35, 0.93, 3.4, 4.8, 5.8], "optB88-vdW": [-0.32, 0.9, 3.6, 5.0, 6.0], "RPBE": [0.15, 1.2, 0.5, 2.4, 3.8], "log10_prefactor": 13.0}], "Si2Cl6*": [{"step": "Si2Cl6* → Si2Cl6(g)", "rev-vdW-DF2": [0.52, 0.52, 12.1, 12.9, 13.1], "r²SCAN+rVV10": [0.54, 0.54, 11.9, 12.7, 13.1], "optB88-vdW": [0.67, 0.67, 10.5, 11.6, 12.3], "RPBE": [-0.43, 0.0, 13.0, 13.1, 13.1], "log10_prefactor": 17.5}, {"step": "Si2Cl6* → SiCl2SiCl3* + Cl*", "rev-vdW-DF2": [-1.35, 0.29, 9.2, 9.7, 10.1], "r²SCAN+rVV10": [-1.31, 0.4, 7.9, 8.7, 9.2], "optB88-vdW": [-1.23, 0.33, 8.7, 9.3, 9.7], "RPBE": [-0.79, 0.71, 4.7, 6.0, 6.9], "bonds_at_the_saddle": "Si–Cl 2.21 Å", "log10_prefactor": 12.2}, {"step": "Si2Cl6* → 2 SiCl3*", "values": "as above"}], "H2*": [{"step": "H2* → H2(g)", "values": "as above"}, {"step": "H2* → 2 H*", "values": "as above"}], "(Cp)*": [{"step": "(Cp)* → cyclo[CCHCHCHCH]* + H*", "rev-vdW-DF2": [-0.51, 0.97, 4.5, 6.1, 7.2], "r²SCAN+rVV10": [-0.63, 1.01, 4.1, 5.7, 6.9], "optB88-vdW": [-0.46, 0.99, 4.3, 5.9, 7.1], "RPBE": [-0.25, 0.86, 5.7, 7.1, 8.1], "bonds_at_the_saddle": "C–H 1.53 Å", "log10_prefactor": 14.6}, {"step": "(Cp)* → CHCHCHCHCH*", "rev-vdW-DF2": [-0.32, 1.23, 0.1, 2.3, 3.8], "r²SCAN+rVV10": [-0.26, -0.3, 1.9, 3.5], "optB88-vdW": [-0.27, 1.32, -0.9, 1.5, 3.1], "RPBE": [0.07, 1.54, -3.2, -0.4, 1.5], "bonds_at_the_saddle": "C–C 2.03 Å", "log10_prefactor": 13.1}], "CO*": [{"step": "CO* → CO(g)", "values": "as above"}, {"step": "CO* → C* + O*", "rev-vdW-DF2": [-1.03, 1.04, 1.1, 2.9, 4.2], "r²SCAN+rVV10": [-1.07, 1.14, 0.1, 2.1, 3.5], "optB88-vdW": [-1.15, 1.02, 1.3, 3.1, 4.4], "RPBE": [-0.53, 1.43, -3.0, -0.5, 1.3], "bonds_at_the_saddle": "C–O 1.76 Å", "log10_prefactor": 12.1}]}, "the_precursor_alone": {"about": "One dose and purge of the precursor on the clean face at 400 °C, in rev-vdW-DF2's simulation.", "gases_given_off_less_taken_up_per_nm2": {"CO(g)": 10, "NbCp(CO)4(g)": -2.6, "H2(g)": 1.3}, "left_on_each_nm2": {"Nb(cyclo[CCHCHCHCH])*": 2.6, "Si*": 2.0, "O*": 0.053}, "one_of_its_routes": "NbCp(CO)4(g) → Nb(cyclo[CCHCHCHCH])* + 4 CO(g) + 1/2 H2(g)", "steps": [{"step": "NbCp(CO)4(g) → NbCp(CO)4*", "values": "as above"}, {"step": "NbCp(CO)4* → NbCp(CO)3* + CO*", "values": "as above"}, {"step": "NbCp(CO)3* → NbCp(CO)2* + CO*", "values": "as above"}, {"step": "NbCp(CO)2* → NbCp(CO)* + CO*", "values": "as above"}, {"step": "NbCp(CO)* → Nb(Cp)* + CO*", "values": "as above"}, {"step": "Nb(Cp)* → Nb(cyclo[CCHCHCHCH])* + H*", "values": "as above"}, {"step": "CO* → CO(g)", "times": "4", "values": "as above"}, {"step": "2 H* → H2*", "times": "1/2", "values": "as above"}, {"step": "H2* → H2(g)", "times": "1/2", "values": "as above"}]}, "by_thermodynamics": {"about": "Each reactant's most favourable overall reaction by itself or with the film, whatever its rate, among the calculated solids and this network's gases, by rev-vdW-DF2's free energy at 300 °C.", "NbCp(CO)4": {"reaction": "10/3 NbSi2(s) + NbCp(CO)4(g) → 2 SiO2(s) + 13/3 NbC(s) + 14/3 SiC(s) + 5/2 H2(g)", "electronic energy, and free energy at 200, 300 and 400 °C with each gas at 1 bar, in eV": {"rev-vdW-DF2": [-14.26, -14.57, -14.5, -14.44], "r²SCAN+rVV10": [-15.83, -16.14, -16.07, -16.01], "optB88-vdW": [-15.47, -15.78, -15.72, -15.66], "RPBE": [-9.49, -9.8, -9.73, -9.67]}, "agreement": "The functionals agree on the sign at 300 °C, where they differ by up to 6.34 eV, or 45% of its mean size."}, "Si2Cl6": {"reaction": "Si2Cl6(g) → 1/2 Si(s) + 3/2 SiCl4(g)", "electronic energy, and free energy at 200, 300 and 400 °C with each gas at 1 bar, in eV": {"rev-vdW-DF2": [-0.11, -0.37, -0.41, -0.46], "r²SCAN+rVV10": [-0.16, -0.42, -0.46, -0.51], "optB88-vdW": [-0.07, -0.33, -0.38, -0.42], "RPBE": [-0.11, -0.38, -0.42, -0.47]}, "agreement": "The functionals agree on the sign at 300 °C, where they differ by up to 0.08 eV, or 19% of its mean size."}, "H2": "none"}, "decomposition_in_the_gas": {"method": "Single points in Gaussian bases in our DFT code, on PBE0-D3(BJ) structures, for the single steps that a search with the learned potential OrbMol-v2 found likeliest. Saddles have transition-state theory's rates, and bonds that break without one a ceiling, from rejoining at every collision. The rates are for 10 Pa of the vapour in 100 Pa of N2, and are forward ones alone, so less is lost where the products rejoin. Surfaces, chains and routes of several steps aren't counted, and can be far faster. Against 5 measured rates of silanes' and aluminium alkyls' eliminations at high pressure, the rates were off by a mean factor of 18.1 in ωB97M-V, 19.8 in PBE0-D3(BJ) and 86.0 in r²SCAN-D4. As free-energy barriers, in ωB97M-V, 8 differences between them of over 0.2 eV (0.68 on average) were 29% off, and 100% had the right sign. So ωB97M-V missed our pass mark (tenfold, with differences under 50% off and 85% right in sign). No transition metal's rate was checked, nor the slowing at low pressure. These rates aren't in the simulation.", "NbCp(CO)4": {"fastest_at_400_°C": "NbCp(CO)4 → NbCp(CO)3 + CO", "doubts": ["Some of these results are doubtful; see the notes after them."], "log10 of a ceiling on the calculated channels' forward rate per second at 200, 300 and 400 °C": {"ωB97M-V": [1.4, 4.4, 5.9], "PBE0-D3(BJ)": [-3.1, 0.7, 3.5], "r²SCAN-D4": [-4.2, -0.1, 2.7], "ωB97M(2)": [-2.1, 1.6, 4.2], "CCSD(T)": [-1.4, 2.2, 4.6]}, "notes_on_the_results": {"doubts": ["The fastest channel, NbCp(CO)4 → NbCp(CO)3 + CO, needs a change of spin, so its real rate may be lower by many powers of ten.", "ωB97M-V's energy of NbCp(CO)4 → NbCp(CO)3 + CO is 26 kJ/mol below CCSD(T)'s 198 (both electronic), so the main value is unsure."]}}, "Si2Cl6": {"fastest_at_400_°C": "Si2Cl6 → SiCl4 + SiCl2", "log10 of the calculated channels' forward rate per second at 200, 300 and 400 °C": {"ωB97M-V": [-7.2, -3.5, -1.0], "PBE0-D3(BJ)": [-7.7, -3.9, -1.3], "r²SCAN-D4": [-7.7, -4.0, -1.3], "ωB97M(2)": [-8.3, -4.4, -1.7], "CCSD(T)": [-8.8, -4.8, -2.1]}}, "H2": {"fastest_at_400_°C": "H2 → 2 H", "log10 of a ceiling on the calculated channels' forward rate per second at 200, 300 and 400 °C": {"ωB97M-V": [-39.8, -31.6, -25.8], "PBE0-D3(BJ)": [-38.0, -30.1, -24.5], "r²SCAN-D4": [-39.4, -31.3, -25.6], "ωB97M(2)": [-39.8, -31.6, -25.8], "CCSD(T)": [-40.2, -31.9, -26.1]}}}}, "simulated_growth": {"about": "Simulated every 25 °C. Growth is the metal's atoms a nm² in the last cycle, and counts from 0.15. It's unlimited, as in chemical vapour deposition, if it's over 30 or if a dose of the precursor by itself still deposits over a quarter as much after 200 to 1,900 s of it, on the shared steps, which lack any traps or routes that this cycle's add. That deposit may then still be changing, by tenfold or more. What one reactant deposits otherwise is named at about that share, and etching is a net loss of the metal. Such rates assume an endless supply of gas. Self-limited growth needn't be saturated, since the cycle may clear the residues that stop a reactant by itself. A window is where growth is self-limited, the metal's share of the deposit is within 9 at.% of the film's, the precursor doesn't go on depositing with its residues, and no foreign solid is named. One is named only if it's favoured at the end of every dose (in unlimited growth, of the precursor's), among the elements and the incomplete set of compounds, nearly all binary, that were calculated. The face also has to hold over one atom a nm² of each of its foreign elements, even if only in whole ligands, so a solid may be favoured within a window too. Of several, the one that gains most for each of its atoms is named, though another may be more stable. All four functionals put every checked deposition from a halide, a carbonyl or RuO4 too far uphill, by about half of its enthalpy's mean size, so a lack of growth, or etching, may be false even where they agree.", "doubt": "The precursor's carbon has no sink in the model's main runs, so any that stays shuts the face, and limits the growth by assumption. A lack of deposition by the precursor alone, or a window's upper end, is therefore no sign that it's stable. In the other limit, if its carbon can also become graphite with no barrier, which may be too easy, the precursor alone first goes on depositing at 650 °C in rev-vdW-DF2. Only bare C atoms and chains become graphite, so any other fragments can jam the face, and delay that by over 100 K. Near or below the simulated amounts of Nb(Cp)* and Si*, DFT's layers rebuild the face or react, so their saturation is unsure, and a real face may go on reacting.", "rev-vdW-DF2": {"outcomes": {"50 °C": "no growth of NbSi2, with solid C favoured", "75 to 450 °C": "no growth of NbSi2, with solid SiC favoured", "475 °C": "no growth of NbSi2, with solid C favoured", "500 to 575 °C": "no growth of NbSi2, with solid NbC favoured", "600 to 650 °C": "etching, with solid NbC favoured"}, "°C": [100, 150, 200, 250, 300, 350, 400], "Nb in a cycle": [0, 0, 0, 0, 0, 0, 0], "Si in a cycle": [0, 0, 0, 0, 0, 0, 0], "Nb from the precursor alone, with no sink for its carbon": [0, 0, 0, 0, 0, 0, 0], "Nb from the precursor alone, if its residues can form solids, and its carbon graphite, with no barrier": [0, 0, 0, 0, 0, 0, 0], "C left in broken ligands by its first dose": [0, 0.0062, 0.33, 5.2, 12, 13, 13], "at_400_°C_where_the_cycles_give_no_growth": {"left_on_each_nm2": {"Si*": 6.6, "Nb(cyclo[CCHCHCHCH])*": 2.7, "O*": 0.053}, "most_limiting_step": "The face is still slowly filling with C, of which the doses remove less than they bring."}}, "r²SCAN+rVV10": {"outcomes": {"50 to 75 °C": "no growth of NbSi2, with solid C favoured", "100 to 575 °C": "no growth of NbSi2, with solid SiC favoured", "600 to 625 °C": "no growth of NbSi2, with solid NbC favoured", "650 °C": "self-limited growth, off the film's composition, with solid NbC favoured"}, "°C": [100, 150, 200, 250, 300, 350, 400], "Nb in a cycle": [0, 0, 0, 0, 0, 0, 0], "Si in a cycle": [0, 0, 0, 0, 0, 0, 0], "Nb from the precursor alone, with no sink for its carbon": [0, 0, 0, 0, 0, 0, 0], "Nb from the precursor alone, if its residues can form solids, and its carbon graphite, with no barrier": [0, 0, 0, 0, 0, 0, 0], "C left in broken ligands by its first dose": [0, 0, 0.016, 0.53, 6.1, 12, 13], "at_400_°C_where_the_cycles_give_no_growth": {"left_on_each_nm2": {"Si*": 5.9, "Nb(cyclo[CCHCHCHCH])*": 2.6}, "most_limiting_step": "The face is still slowly filling with C, of which the doses remove less than they bring."}}, "optB88-vdW": {"outcomes": {"50 °C": "no growth of NbSi2, with solid C favoured", "75 to 400 °C": "no growth of NbSi2, with solid SiC favoured", "425 to 475 °C": "no growth of NbSi2, with solid NbC favoured", "500 to 575 °C": "etching, with solid NbC favoured", "600 to 625 °C": "etching, with solid NbC favoured; a dose converts or removes nearly all of the main solid within reach, so the amounts may depend on that assumed depth", "650 °C": "etching, with solid C favoured; a dose converts or removes nearly all of the main solid within reach, so the amounts may depend on that assumed depth"}, "°C": [100, 150, 200, 250, 300, 350, 400], "Nb in a cycle": [0, 0, 0, 0, 0, 0, 0], "Si in a cycle": [0, 0, 0, 0, 0, 0, 0], "Nb from the precursor alone, with no sink for its carbon": [0, 0, 0, 0, 0, 0, 0], "Nb from the precursor alone, if its residues can form solids, and its carbon graphite, with no barrier": [0, 0, 0, 0, 0, 0, 0], "C left in broken ligands by its first dose": [0, 0, 0.02, 0.65, 7.2, 13, 13], "at_400_°C_where_the_cycles_give_no_growth": {"left_on_each_nm2": {"Si*": 5.9, "Nb(cyclo[CCHCHCHCH])*": 2.6, "O*": 0.066}, "most_limiting_step": "The face is still slowly filling with C, of which the doses remove less than they bring."}}, "RPBE": {"outcomes": {"50 to 650 °C": "no growth of NbSi2"}, "°C": [100, 150, 200, 250, 300, 350, 400], "Nb in a cycle": [0, 0, 0, 0, 0, 0, 0], "Si in a cycle": [0, 0, 0, 0, 0, 0, 0], "Nb from the precursor alone, with no sink for its carbon": [0, 0, 0, 0, 0, 0, 0], "Nb from the precursor alone, if its residues can form solids, and its carbon graphite, with no barrier": [0, 0, 0, 0, 0, 0, 0], "C left in broken ligands by its first dose": [0, 0, 0, 0, 0, 0, 0], "at_400_°C_where_the_cycles_give_no_growth": {"left_on_each_nm2": {"Si*": 2.0}}}, "rev-vdW-DF2, if every adsorbate crowds every other": {"50 to 75 °C": "no growth of NbSi2, with solid C favoured", "100 to 200 °C": "no growth of NbSi2, with solid SiC favoured", "225 °C": "no growth of NbSi2, with solid C favoured", "250 to 325 °C": "no growth of NbSi2, with solid SiC favoured", "350 to 475 °C": "no growth of NbSi2, with solid C favoured", "500 to 575 °C": "no growth of NbSi2, with solid NbC favoured", "600 °C": "no growth of NbSi2, with solid Nb6C5 favoured", "625 to 650 °C": "self-limited growth, off the film's composition, with solid Nb6C5 favoured"}, "rev-vdW-DF2, if a metal atom can join or leave the film with one halogen, as at a kink": {"50 °C": "no growth of NbSi2, with solid C favoured", "75 to 450 °C": "no growth of NbSi2, with solid SiC favoured", "475 °C": "no growth of NbSi2, with solid C favoured", "500 to 575 °C": "no growth of NbSi2, with solid NbC favoured", "600 to 650 °C": "etching, with solid NbC favoured"}}, "one_simulated_cycle": {"about": "Cycle 100 of rev-vdW-DF2's simulation at 400 °C, on each nm². Only the largest amounts are given.", "doses": [{"dose": "NbCp(CO)4", "gases_given_off_less_taken_up": {}, "left_after_its_purge": {"Si*": 6.6, "Nb(cyclo[CCHCHCHCH])*": 2.7, "O*": 0.053}, "change_in_solids": {}}, {"dose": "Si2Cl6", "gases_given_off_less_taken_up": {}, "left_after_its_purge": {"Si*": 6.6, "Nb(cyclo[CCHCHCHCH])*": 2.7, "O*": 0.053}, "change_in_solids": {}}, {"dose": "H2", "gases_given_off_less_taken_up": {"HCl(g)": 0.014, "H2(g)": -0.013}, "left_after_its_purge": {"Si*": 6.6, "Nb(cyclo[CCHCHCHCH])*": 2.7, "O*": 0.053}, "change_in_solids": {}}]}, "simulated_window_up_to_400_°C": {"rev-vdW-DF2": "none", "r²SCAN+rVV10": "none", "optB88-vdW": "none", "RPBE": "none", "agreement": "No functional has one.", "rev-vdW-DF2, if every adsorbate crowds every other": "none", "rev-vdW-DF2, if a metal atom can join or leave the film with one halogen, as at a kink": "none"}}